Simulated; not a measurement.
{"property": "how strain changes a point defect's energies", "host": "B20 CoSi", "formula": "CoSi", "defect": "Li on a site of Co", "symbol": "Li_Co", "method": "Plane-wave PAW DFT, in a supercell of 128 sites with 4×4×4 k-points, Methfessel–Paxton smearing of 0.2 eV and the defect's own symmetry, at 0 K and without vibrations, dispersion or spin–orbit coupling. It started on that site and was rattled and relaxed, and no other site was searched. PBEsol relaxed the atoms to 0.005 eV/Å without strain, and to 0.01 at each strain of the series. r²SCAN and RPBE each moved the atoms again, without strain. Each method has its own lattice and elastic constants, and its cutoff's middle is 390 eV in PBEsol, 570 eV in r²SCAN and 390 eV in RPBE. Each relaxed cell was searched for lower electronic states of that symmetry. A strained one starts from the unstrained structure and magnetic order, so another form may come lower under strain. Dipoles come from the stress less the perfect supercell's, averaged over the defect's own symmetry.", "known_error": "On about 4×4×4 k-points the main method (PBEsol, or RPBE in Fe, Co and Ni) missed 63 measured volumes of solutes and vacancies in elemental metals by just over 25% of their mean size on average, with every clear sign right, which narrowly fails a mark that was set beforehand. It was worst in iron and for both vacancies that were checked, whose contractions came out about twice the measured ones. No compound was checked. The series' departures from straight lines depend on the k-mesh, and are unsure.", "definitions": "Strain and stress are positive in tension. The conventional cell's a lies along x and its b in the plane of x and y, and tensors are listed as xx, yy, zz, yz, xz and xy. The elastic dipole is minus the formation energy's slope in the strain, with the atoms' chemical potentials fixed. The relaxation volume is that energy's slope in the pressure, where 1 Å³ is 6.24 meV/GPa. It's the crystal's change of volume at a fixed number of sites. An atom's listed neighbours are only its nearest, and may leave out bonds that are over about a tenth longer. Under biaxial strain the crystal is a film on the named plane with a free face, and under uniaxial stress a bar along the named direction with free sides, both by linear elasticity.", "notes": [], "host_crystal": {"space_group": "P2_13", "a_b_c_Å": {"PBEsol": [4.385, 4.385, 4.385], "r²SCAN": [4.382, 4.382, 4.382], "RPBE": [4.458, 4.458, 4.458]}, "volume_per_atom_Å3": {"PBEsol": 10.54, "r²SCAN": 10.52, "RPBE": 11.08}, "bulk_modulus_GPa": {"PBEsol": 241, "r²SCAN": 246, "RPBE": 208}, "elastic_constants_in_PBEsol_GPa": {"C11": 406, "C12": 159, "C44": 131}}, "structure_in_PBEsol": {"point_group_within_0.04_Å": "3", "in_words": "One Li has 7 Si at 2.33 to 2.46 Å, and lies on a site of Co, which in the perfect crystal has 7 neighbours at a mean 2.35 Å.", "nearest_atoms_Å": ["Li 0.00 0.00 0.00", "Si -1.35 -1.35 -1.35", "Si 0.01 0.84 -2.23", "Si 0.84 -2.23 0.01", "Si -2.23 0.01 0.84", "Si 2.30 0.03 0.88", "Si 0.03 0.88 2.30", "Si 0.88 2.30 0.03"]}, "Bader_charges_and_volumes_in_PBEsol": "Li +0.79 e and 2.6 Å³; the perfect host's Co -0.54 e and 11.1 Å³; the perfect host's Si +0.54 e and 10.0 Å³", "elastic_dipole_eV": {"PBEsol": [2.9, 2.9, 2.9, 0.9, 0.9, 0.9], "r²SCAN": [3.4, 3.4, 3.4, 0.9, 0.9, 0.9], "RPBE": [2.8, 2.8, 2.8, 0.9, 0.9, 0.9]}, "relaxation_volume_Å3": {"PBEsol": 1.9, "r²SCAN": 2.2, "RPBE": 2.2}, "slopes_of_the_formation_energy": {"meV_per_%_of_biaxial_strain": {"(0 0 1)": {"PBEsol": -35, "r²SCAN": -41, "RPBE": -34}}, "meV_per_%_of_strain_under_uniaxial_stress": {"[1 0 0]": {"PBEsol": -13, "r²SCAN": -15, "RPBE": -12}}}, "agreement_of_the_methods": "Each of the defect's volumes and slopes has 3 methods. Of the 3 that aren't close to zero, they agree on every sign, and their range is a median 19% of the largest size.", "series_in_PBEsol": {"hydrostatic_pressure": {"volume_change_%": [-1.5, 0.0, 1.5], "pressure_GPa": [3.76, 0.0, -3.48], "defect": {"change_in_formation_energy_meV": [42, 0, -45], "mean_distance_from_Li_to_its_7_nearest_Si_Å": [2.395, 2.411, 2.427]}}, "biaxial_strain_on_(0 0 1)": {"strain_%": [-2.0, -1.0, 0.0, 1.0, 2.0], "stress_GPa": [-9.63, -4.6, 0.0, 4.21, 8.05], "volume_change_per_unit_strain": 1.22, "defect": {"change_in_formation_energy_meV": [69, 35, 0, -35, -69], "mean_distance_from_Li_to_its_7_nearest_Si_Å": [2.386, 2.398, 2.411, 2.424, 2.436]}}, "uniaxial_stress_along_[1 0 0]": {"strain_%": [-1.0, 0.0, 1.0], "stress_GPa": [-3.31, 0.0, 3.02], "volume_change_per_unit_strain": 0.44, "defect": {"change_in_formation_energy_meV": [13, 0, -12], "mean_distance_from_Li_to_its_7_nearest_Si_Å": [2.406, 2.411, 2.416]}}}, "run_times": ["PBEsol relaxation, in the DFT code (128 atoms): 53 s on 32 vCPUs (Intel Xeon).", "PBEsol relaxation and search for lower states of the perfect supercell, in the DFT code (128 atoms): 75 s on 32 vCPUs (AMD EPYC).", "PBEsol relaxation and search for lower states, in the DFT code (128 atoms): 421 s on 32 vCPUs (AMD EPYC 9755).", "PBEsol relaxations and searches for lower states under strain of the perfect supercell, in the DFT code, 3 runs (128 atoms): 165 to 366 s each on 32 vCPUs (AMD EPYC).", "PBEsol relaxations and searches for lower states under strain, in the DFT code, 3 runs (128 atoms): 477 to 2,408 s each on 32 vCPUs (AMD EPYC 9755, Intel Xeon).", "r²SCAN relaxation and search for lower states of the perfect supercell, in the DFT code (128 atoms): 139 s on 32 vCPUs (AMD EPYC).", "r²SCAN relaxation and search for lower states, in the DFT code (128 atoms): 1,227 s on 32 vCPUs (Intel Xeon).", "RPBE relaxation and search for lower states of the perfect supercell, in the DFT code (128 atoms): 73 s on 32 vCPUs (AMD EPYC).", "RPBE relaxation and search for lower states, in the DFT code (128 atoms): 202 s on 32 vCPUs (AMD EPYC)."]}